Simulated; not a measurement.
{"formula": "Ba(O2)F", "space_group": "Cm", "property": "orbital make-up of the electronic states", "method": {"name": "r²SCAN, with Löwdin's projections of the states", "program": "our DFT code", "known_error": "In our tests on 61 crystals, our DFT code and VASP agreed within 0.05 eV on a centre and 1 point on a share nine times in ten, but another choice of orbitals often changes a share by 10 to 60% of itself, and typically moves a centre by 0.1 eV, or by 0.3 for an early metal's d and 0.7 for a metal's p."}, "notes": ["Our DFT code projects the states on free atoms' orbitals, made orthogonal by Löwdin's method, and our own script averages over energy, so counts and shares are approximate.", "A shell's centre is the mean energy of the middle 80% of its filled states, over all its element's atoms, and its marks are the means around their 10% and 90% points. Its count includes its share of the bonds, so a formally empty shell has one too.", "What a shell has below the lowest energy that is counted, as in the 2s bands of N, O and F, is left out, so its count can be short.", "Energies are from the valence-band top, and states are counted down to −12 eV, or −17 for Ba 5p. A shell may have gaps between its marks, so its centre is a mean and needn't be a level. Weight in a distant band can pull a mark far out, and the centre too.", "The shares of the highest filled and the lowest empty state are means over any states that are degenerate with them. Those within 0.3 eV can differ, since a flatter band nearby can outweigh that state.", "The rest of the states lies in shells that aren't named, such as most elements' outer s, or in no orbital, as between the atoms. Most metals' empty p shells aren't projected on, so their neighbours' counts and shares take in part of that weight.", "The empty d shell of Ba is projected on for the shares, and not for the counts.", "The d shell of Ba is wide enough to take in part of the neighbours' states, so its weight in the filled states can be too high.", "These states are calculated without spin–orbit coupling, which would split Ba 5p.", "The remaining notes are on the crystal's structure and ground state.", "Where the moments lie on non-metals, the gap in r²SCAN can be far narrower than a hybrid functional's.", "r²SCAN can choose the wrong magnetic order, or give one to a crystal that really has none."], "caution": "The crystal's structure or ground state is in some doubt; see the notes after the results.", "values": {"filled_shells": {"Ba 5p": {"electrons_per_atom": 5.9, "centre_eV": -11.57, "lower_mark_eV": -11.8, "upper_mark_eV": -10.2}, "O 2p": {"electrons_per_atom": 4.2, "centre_eV": -4.5, "lower_mark_eV": -7.0, "upper_mark_eV": -0.5}, "F 2p": {"electrons_per_atom": 5.8, "centre_eV": -3.49, "lower_mark_eV": -4.1, "upper_mark_eV": -3.2}}, "shares_within_0.3_eV_of_the_valence_band_top_percent": {"O 2p": 94, "Ba 5d": 4, "F 2p": 1, "the rest": 2}, "shares_within_0.3_eV_of_the_conduction_band_bottom_percent": {"O 2p": 89, "Ba 5d": 7, "F 2p": 1, "the rest": 2}, "shares_of_the_highest_filled_state_percent": {"O 2p": 96, "Ba 5d": 2, "F 2p": 1, "the rest": 2}, "shares_of_the_lowest_empty_state_percent": {"O 2p": 83, "Ba 5d": 12, "F 2p": 3, "the rest": 1}, "other_spins_edge_below_the_valence_band_top_eV": 0.53, "other_spins_edge_above_the_conduction_band_bottom_eV": 4.32, "top_and_bottom_have_opposite_spins": false}, "structure": {"cell": {"a": 7.218, "b": 4.502, "c": 4.446, "beta": 111.68}, "sites": [["Ba", "2a", 0, 0, 0], ["O", "2a", 0.2473, 0, 0.6476], ["O", "2a", 0.377, 0, 0.4992], ["F", "2a", 0.6898, 0, 0.1521]], "relaxed_in": "r²SCAN", "starting_structure": "a calculated one from the Alexandria database"}, "ground_state": {"method": "r²SCAN", "program": "our DFT code", "energy_above_hull_meV_per_atom": 95, "magnetic_order": "ferromagnetic", "kind_of_order_is_decided_in_this_method": false}, "notes_on_the_results": {"notes": ["The highest energy at which Ba 5p holds most of the states is −11.22 eV, and the next band begins 3.90 eV above that.", "The remaining notes are on the crystal's structure and ground state.", "The crystal's relaxation began in space group R3m with 4 atoms in the primitive cell, and didn't keep that symmetry.", "The magnetic order is undecided, since the lowest states are too close to rank with confidence.", "The gap depends on the order: in r²SCAN and on the same k-points, another state, with opposed spins and no net moment, has a gap that is 0.18 eV wider."]}, "run_times": {"this_property": ["Our DFT code, r²SCAN single point with density of states, 2 runs (8 atoms, 8×8×8 k-mesh, 15×15×15 k-mesh for the density of states, spin-polarised): 1.7 min each on 16 vCPUs (AMD EPYC).", "Of these, the runs added for the analysis of the shells (methods run: r²SCAN) used 28 vCPU-minutes.", "Of these, the runs added for the analysis of the band edges (methods run: r²SCAN) used 27 vCPU-minutes.", "A calculation may also rest on runs that weren't added for it."]}}